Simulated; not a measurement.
{"formula": "Li3Pu2ZrS6", "space_group": "C2/m", "property": "band gap", "method": {"name": "HSE06, without phonons or spin–orbit coupling", "program": "dft"}, "notes": ["HSE06 exaggerates a metal's splitting of the spins, and can make a half-metal of one that really has no such gap, or no moments.", "The calculation keeps the crystal's symmetry, so it could miss a gap that needs orbitals or charges to order, or atoms to pair.", "The remaining notes are on the crystal's structure and ground state.", "A partly filled 5f shell has several states in r²SCAN, and a calculation can end in one that is up to 0.1 eV per atom above the lowest, with another gap and another ranking of the magnetic orders. In our tests, r²SCAN's volumes for metals with moments on plutonium ran from 6% too small to 10% too large.", "The ground state's moments on plutonium are the spins alone, without the orbital moments that spin–orbit coupling brings. The real moments on plutonium, and their order, may be quite different, and in many such metals they vanish.", "DFT can miss strong correlation in the 5f bands of plutonium, so the real states at the Fermi level may be quite different.", "r²SCAN can give a metal moments that are too large, or that the real one lacks, and can choose the wrong order."], "caution": "Some of these results are doubtful; see the notes after them.", "values": {"band_gap_eV": 0.0, "gap_of_one_spin_eV": 3.19}, "structure": {"cell": {"a": 6.828, "b": 11.667, "c": 6.529, "beta": 109.69}, "sites": [["Li", "2a", 0, 0, 0], ["Li", "4g", 0, 0.3476, 0], ["Pu", "4h", 0, 0.169, 0.5], ["Zr", "2d", 0, 0.5, 0.5], ["S", "4i", 0.2694, 0, 0.7463], ["S", "8j", 0.2401, 0.3437, 0.7514]], "relaxed_in": "r²SCAN", "starting_structure": "a calculated one from the Alexandria database"}, "ground_state": {"method": "r²SCAN", "program": "dft", "energy_above_hull_meV_per_atom": 37, "band_gap_eV": 0.0, "band_gap_with_spin_orbit_eV": 0.0, "magnetic_order": "ferromagnetic", "kind_of_order_is_decided_in_this_method": false}, "notes_on_the_results": {"notes": ["It is a half-metal in HSE06: the minority spin has a gap of 3.19 eV, with the Fermi level about 3.0 eV above the gap's lower edge.", "In r²SCAN it is a half-metal too.", "The remaining notes are on the crystal's structure and ground state.", "The magnetic order is undecided, since the lowest states are too close to rank with confidence."], "on_the_method": {"known_error": "In our tests HSE06 and r²SCAN disagreed on which magnets are half-metals, as on Co₂MnSi and Co₂FeSi, and we have no test of one spin's gap against measurement."}}, "run_times": {"this_property": ["HSE06 single point with band energies, 4 runs (12 atoms, 4×4×4 k-mesh, bands at 6 k-points, spin-polarised): 6.4 min to 1.9 h each on 16 vCPUs (Intel Xeon), summing to 3.1 h.", "PBEsol+U single point, 3 runs (12 atoms, 18 k-points, spin-polarised): 12 to 24 s each on 4 vCPUs (Intel Xeon), summing to 55 s.", "PBEsol+U search for the lowest filling of the orbitals (12 atoms, 18 k-points, spin-polarised, light settings): 1.7 min on 4 vCPUs (Intel Xeon).", "Together these used 50 vCPU-hours."]}}